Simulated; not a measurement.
{"material": "amorphous SiO₂/largely crystalline HfO₂ with an oxide layer of 50% Dy and 50% Gd", "family": "dipole layers between amorphous silica and largely crystalline hafnia", "design": {"dopant": "Dy", "codopant": "Gd", "share": 50}, "added_cations_1e14_per_cm2": {"Dy": 3.63, "Gd": 3.63}, "method": "Learned potentials made this structure. NEP89 quenched the two films, and PET-MAD relaxed them, and then, with every mass set to 25 u, melted the middle of the stack at 5000 K, held it at 3200 K for 4.5 ps, cooled it to 1400 K in 9 ps and then to 100 K, and relaxed it. r²SCAN in VASP at 420 eV (PAW, Γ point, dipole correction) then relaxed it for up to 12 steps, towards 0.12 eV/Å. Atoms tagged 0 stayed where the potentials put them, and those tagged 2 moved as one body. A threshold shift is the vacuum step of a blank, which is the same stack with a layer of HfO₂, less this stack's. The learned potential is poor for open 4f shells, so it melted Y in place of Dy, and only the DFT relaxation tells the two apart. There Dy is trivalent, with its 4f electrons held in the core, so their levels are left out of the gap. The learned potential is poor for open 4f shells, so it melted Y in place of Gd, and only the DFT relaxation tells the two apart. There Gd is trivalent, with its 4f electrons held in the core, so their levels are left out of the gap. Our DFT code has no PAW file of Eu, Gd or Yb with 4f in the core, so VASP calculated these cells. The undoped ones are our DFT code's.", "check_against_measurements": "This method missed its check: for six elements, differences between mean shifts were 0.32 V off, where 0.25 was allowed and predicting no change gives 0.44. That supports a large change's direction, and not its size. The other quantities are unchecked. Measured with Dy alone, in other stacks: about −0.25 V from a 1 nm cap, of which an unknown share reached the interface (Van Elshocht et al., Journal of Vacuum Science and Technology B 27, 209, 2009). Measured with Gd alone, in other stacks: about −0.35 V from a cap of unknown dose, though +0.11 V without the gate's silicon overlayer (Caraveo-Frescas et al., Applied Physics Letters, 2012).", "limits": "There is no silicon channel, gate metal or fixed charge, and the layer was put at the interface by hand. The potentials have no explicit long-range electrostatics. PET-MAD's energies favour large dipoles more than r²SCAN's do, so it probably exaggerates differences between layers. The slab's free faces can set its gap. The melt's height is fixed by an assumed volume for each oxide, which the added thickness mostly repeats.", "note": "This is one small glass. Its step scatters from glass to glass by 0.6 to 1.2 V, depending on the layer, so only the mean of many is a prediction. A state's shares are of its weight inside VASP's PAW spheres, and another division would give other shares.", "caution": "Some of these results are doubtful; see the notes after them.", "zero_of_the_shifts": "The blank only adds HfO₂ to HfO₂, which should shift nothing, yet its vacuum step lies 0.26 ± 0.05 V from that of the stack with no layer, for an unknown cause. So the zero of these shifts is unsure by about that much, and those from the blank were mostly more negative than the measured ones.", "threshold_shift_of_all_cells_V": {"mean": -0.397, "standard_error": 0.07, "cells": 128, "mean_from_the_stack_with_no_layer": -0.133}, "r2SCAN": {"vacuum_step_hafnia_less_silica_eV": -1.552, "slab_gap_eV": 4.183, "highest_filled_state_shares": {"Si": 0.0, "O": 0.92, "Hf": 0.04, "Dy": 0.03, "Gd": 0.01}, "lowest_empty_state_shares": {"Si": 0.0, "O": 0.15, "Hf": 0.85, "Dy": 0.0, "Gd": 0.0}, "threshold_shift_V": -0.227, "largest_force_left_eV_per_angstrom": 0.106, "dopants": {"Dy": {"effective_coordination_number": 5.33, "oxygen_bond_angstrom": 2.257, "share_of_its_oxygens_on_Si": 0.47, "share_of_its_oxygens_on_Hf": 0.53}, "Gd": {"effective_coordination_number": 5.31, "oxygen_bond_angstrom": 2.268, "share_of_its_oxygens_on_Si": 0.25, "share_of_its_oxygens_on_Hf": 0.75}}, "Si_O_Si_bridges": 43, "oxygens_on_one_Si": 10, "O_O_bonds": 0}, "structure_from_the_learned_potentials": {"cell_angstrom": [10.5, 10.5, 29.0], "elements": "Si O O Si O O O O O O O O O O Si O O O O Si O Si O Si O O O Si O O Si O Si Si O O O O O Si O O Si Si Si Si Si O O O O O O Si Si O O O Si Si Si Si O O O O O O Si Si O O O O O Hf O O Hf Hf O O O Hf Hf O Hf O Hf O O Hf O O O O O O O O O O Hf Hf O Hf O Hf Hf Hf O O Hf O O O O O O O O Hf O O O O O O Hf O O Hf O Hf Hf O Hf O Hf Hf Hf O O O O Dy O O O O Gd Gd O Dy O O Dy O O Gd O Gd Dy O", "tags": "01100000110010110111111101010010011001101110101111100110110000110000011012222112121222122211122222122121112111112111221112112121122211112221212211111111111111111111", "positions_angstrom": [[5.218, 5.362, 7.826], [8.588, 5.204, 12.188], [8.355, 3.733, 9.162], [4.324, 3.213, 5.937], [1.137, 1.319, 5.753], [6.629, 0.207, 5.955], [0.399, 10.289, 7.907], [4.559, 6.758, 7.267], [2.09, 2.486, 10.204], [4.486, 0.258, 10.537], [2.836, 3.386, 5.295], [2.194, 7.564, 6.483], [10.387, 6.974, 11.912], [7.838, 1.337, 8.072], [1.051, 2.898, 9.061], [9.171, 6.21, 9.676], [4.456, 1.588, 6.066], [8.788, 9.078, 9.328], [5.511, 5.56, 11.923], [0.863, 8.324, 11.659], [5.209, 5.357, 9.418], [4.688, 9.701, 9.278], [7.508, 9.866, 11.533], [10.26, 0.081, 13.712], [0.028, 6.51, 5.334], [2.334, 7.934, 12.082], [10.154, 7.907, 7.488], [8.99, 6.419, 11.245], [5.563, 3.87, 5.061], [4.366, 4.037, 7.359], [4.875, 1.615, 11.422], [4.326, 9.26, 6.114], [7.028, 4.199, 5.763], [9.493, 4.855, 8.906], [7.737, 7.475, 11.275], [3.38, 8.829, 8.479], [7.637, 2.713, 5.971], [6.006, 8.756, 9.659], [0.12, 9.502, 12.525], [1.472, 2.885, 6.031], [3.318, 4.56, 11.334], [6.458, 10.137, 15.031], [7.71, 0.869, 12.027], [0.607, 7.782, 6.164], [2.447, 3.154, 11.658], [0.201, 0.11, 6.286], [7.515, 8.823, 10.323], [5.282, 2.992, 10.594], [10.227, 1.958, 9.048], [9.862, 9.974, 15.183], [6.19, 1.368, 12.379], [1.792, 2.91, 7.623], [9.182, 0.542, 5.974], [4.906, 4.577, 10.81], [8.627, 2.134, 9.251], [9.522, 5.233, 7.384], [8.225, 1.691, 10.736], [0.752, 8.651, 10.039], [10.381, 8.952, 8.72], [7.81, 1.194, 6.471], [5.103, 0.162, 6.507], [3.623, 8.076, 7.053], [0.465, 4.381, 9.39], [3.552, 2.075, 12.272], [5.194, 0.178, 8.115], [0.514, 9.245, 5.45], [6.644, 5.122, 7.058], [0.252, 3.848, 5.558], [9.777, 5.136, 5.797], [5.363, 8.961, 15.115], [5.19, 8.121, 13.71], [8.309, 4.967, 5.075], [10.5, 4.411, 15.809], [5.372, 8.421, 22.114], [5.373, 5.702, 21.93], [1.875, 6.957, 23.512], [1.874, 5.703, 21.93], [3.417, 1.852, 19.665], [8.895, 5.808, 19.847], [5.37, 1.701, 23.503], [7.163, 9.74, 20.291], [3.62, 0.408, 23.868], [3.627, 9.847, 20.156], [7.121, 9.539, 22.4], [0.122, 4.294, 22.418], [1.869, 3.176, 22.121], [3.581, 3.325, 18.149], [7.118, 2.848, 23.938], [8.869, 1.701, 23.506], [8.872, 3.18, 22.125], [1.813, 9.984, 17.882], [1.949, 5.633, 16.224], [3.602, 4.783, 20.2], [7.121, 8.103, 23.934], [1.865, 0.453, 21.917], [8.876, 5.707, 21.936], [8.868, 0.454, 21.917], [1.874, 8.423, 22.114], [0.095, 1.615, 19.328], [0.12, 2.848, 23.939], [5.37, 0.45, 21.916], [7.102, 4.44, 20.142], [3.622, 4.291, 22.41], [1.883, 0.484, 19.723], [0.073, 4.51, 20.366], [5.504, 5.749, 19.899], [3.623, 8.105, 23.933], [1.679, 5.77, 19.859], [5.212, 5.824, 16.431], [9.026, 5.797, 16.488], [7.19, 7.012, 20.194], [5.306, 4.601, 18.257], [5.373, 6.955, 23.513], [8.541, 7.149, 18.025], [2.249, 7.403, 18.941], [5.615, 9.894, 18.237], [7.118, 0.407, 23.873], [3.625, 5.66, 23.885], [9.02, 4.508, 18.27], [0.144, 9.769, 20.253], [10.463, 6.99, 19.946], [3.623, 9.54, 22.396], [7.282, 1.77, 19.657], [0.374, 6.825, 16.778], [7.123, 5.66, 23.89], [5.361, 2.149, 18.036], [8.873, 8.426, 22.122], [1.76, 4.576, 18.184], [7.111, 3.354, 18.179], [5.372, 3.175, 22.119], [0.13, 5.66, 23.893], [1.868, 1.701, 23.505], [7.129, 4.908, 16.619], [5.345, 0.764, 19.643], [7.014, 8.409, 18.712], [5.275, 7.216, 18.592], [0.124, 9.541, 22.398], [0.117, 0.406, 23.874], [8.875, 6.958, 23.519], [8.898, 0.55, 19.79], [7.122, 4.294, 22.415], [8.841, 0.901, 13.226], [3.62, 2.849, 23.934], [0.127, 8.104, 23.932], [5.266, 5.58, 14.518], [2.206, 0.477, 15.792], [1.891, 5.828, 14.245], [1.046, 0.978, 14.069], [3.637, 4.369, 16.375], [3.415, 6.946, 16.443], [0.096, 3.058, 17.675], [8.104, 0.266, 16.131], [8.656, 9.82, 18.138], [3.72, 8.629, 17.879], [3.93, 9.609, 15.704], [8.732, 6.269, 14.621], [6.892, 6.459, 13.406], [8.442, 2.18, 17.141], [1.179, 3.567, 12.5], [10.467, 4.988, 13.557], [5.99, 7.844, 16.211], [0.18, 8.37, 18.319], [3.645, 6.52, 13.081], [2.174, 2.147, 17.148]]}, "structure_after_r2SCAN": {"cell_angstrom": [10.5, 10.5, 29.0], "elements": "Si O O Si O O O O O O O O O O Si O O O O Si O Si O Si O O O Si O O Si O Si Si O O O O O Si O O Si Si Si Si Si O O O O O O Si Si O O O Si Si Si Si O O O O O O Si Si O O O O O Hf O O Hf Hf O O O Hf Hf O Hf O Hf O O Hf O O O O O O O O O O Hf Hf O Hf O Hf Hf Hf O O Hf O O O O O O O O Hf O O O O O O Hf O O Hf O Hf Hf O Hf O Hf Hf Hf O O O O Dy O O O O Gd Gd O Dy O O Dy O O Gd O Gd Dy O", "tags": "01100000110010110111111101010010011001101110101111100110110000110000011012222112121222122211122222122121112111112111221112112121122211112221212211111111111111111111", "positions_angstrom": [[5.218, 5.362, 7.826], [8.44, 5.121, 12.067], [8.351, 3.716, 9.158], [4.324, 3.213, 5.937], [1.137, 1.319, 5.753], [6.629, 0.207, 5.955], [0.399, 10.289, 7.907], [4.559, 6.758, 7.267], [2.087, 2.358, 10.143], [4.476, 0.2, 10.538], [2.836, 3.386, 5.295], [2.194, 7.564, 6.483], [10.283, 6.897, 11.878], [7.838, 1.337, 8.072], [1.038, 2.857, 9.046], [9.133, 6.199, 9.639], [4.456, 1.588, 6.066], [8.79, 9.076, 9.33], [5.362, 5.48, 11.879], [0.775, 8.225, 11.629], [5.147, 5.329, 9.411], [4.681, 9.681, 9.257], [7.429, 9.854, 11.475], [10.248, 0.025, 13.576], [0.028, 6.51, 5.334], [2.214, 7.858, 12.162], [10.154, 7.907, 7.488], [8.885, 6.374, 11.202], [5.563, 3.87, 5.061], [4.366, 4.037, 7.359], [4.832, 1.567, 11.401], [4.326, 9.26, 6.114], [7.028, 4.199, 5.763], [9.491, 4.837, 8.901], [7.663, 7.454, 11.236], [3.38, 8.829, 8.479], [7.637, 2.713, 5.971], [5.997, 8.724, 9.588], [-0.039, 9.421, 12.401], [1.472, 2.885, 6.031], [3.198, 4.453, 11.288], [6.281, 9.907, 14.896], [7.655, 0.836, 11.998], [0.607, 7.782, 6.164], [2.374, 3.015, 11.613], [0.201, 0.11, 6.286], [7.486, 8.799, 10.278], [5.205, 2.933, 10.542], [10.211, 1.93, 9.028], [10.03, 9.923, 15.112], [6.157, 1.366, 12.357], [1.792, 2.91, 7.623], [9.182, 0.542, 5.974], [4.788, 4.505, 10.759], [8.621, 2.12, 9.255], [9.522, 5.233, 7.384], [8.25, 1.675, 10.756], [0.755, 8.569, 10.012], [10.381, 8.952, 8.72], [7.81, 1.194, 6.471], [5.103, 0.162, 6.507], [3.623, 8.076, 7.053], [0.457, 4.343, 9.398], [3.511, 2.002, 12.258], [5.194, 0.178, 8.115], [0.514, 9.245, 5.45], [6.644, 5.122, 7.058], [0.252, 3.848, 5.558], [9.777, 5.136, 5.797], [5.176, 8.748, 15.041], [5.018, 7.915, 13.64], [8.309, 4.967, 5.075], [10.204, 4.098, 15.648], [5.082, 8.038, 21.894], [5.083, 5.319, 21.71], [1.585, 6.574, 23.291], [1.584, 5.32, 21.71], [3.133, 1.486, 19.49], [8.604, 5.487, 19.654], [5.08, 1.318, 23.283], [6.91, 9.352, 20.075], [3.33, 0.025, 23.648], [3.311, 9.465, 19.977], [6.831, 9.156, 22.18], [-0.168, 3.911, 22.197], [1.579, 2.793, 21.901], [3.329, 3.0, 18.01], [6.828, 2.466, 23.717], [8.579, 1.318, 23.285], [8.582, 2.797, 21.904], [1.55, 9.658, 17.722], [1.738, 5.394, 16.117], [3.32, 4.397, 19.978], [6.831, 7.72, 23.713], [1.575, 0.07, 21.696], [8.586, 5.324, 21.716], [8.578, 0.071, 21.696], [1.584, 8.04, 21.893], [-0.196, 1.22, 19.157], [-0.17, 2.465, 23.719], [5.08, 0.067, 21.695], [6.823, 4.088, 19.975], [3.332, 3.908, 22.19], [1.599, 0.131, 19.547], [-0.198, 4.133, 20.141], [5.232, 5.405, 19.703], [3.333, 7.722, 23.712], [1.386, 5.405, 19.66], [4.982, 5.528, 16.318], [8.758, 5.459, 16.328], [6.887, 6.657, 19.946], [5.073, 4.256, 18.092], [5.083, 6.572, 23.292], [8.276, 6.813, 17.849], [1.976, 6.968, 18.635], [5.302, 9.556, 18.104], [6.828, 0.024, 23.652], [3.335, 5.277, 23.664], [8.716, 4.18, 18.118], [-0.152, 9.398, 20.066], [10.202, 6.619, 19.752], [3.333, 9.157, 22.176], [7.005, 1.406, 19.478], [0.096, 6.492, 16.58], [6.833, 5.277, 23.67], [5.08, 1.831, 17.905], [8.583, 8.043, 21.902], [1.494, 4.246, 17.992], [6.839, 3.022, 18.028], [5.082, 2.792, 21.898], [-0.16, 5.278, 23.673], [1.578, 1.318, 23.284], [6.869, 4.562, 16.456], [5.06, 0.427, 19.47], [6.713, 8.065, 18.453], [4.968, 6.847, 18.373], [-0.166, 9.158, 22.178], [-0.173, 0.024, 23.653], [8.585, 6.575, 23.298], [8.6, 0.168, 19.591], [6.832, 3.911, 22.195], [8.747, 0.784, 13.255], [3.33, 2.466, 23.713], [-0.163, 7.721, 23.712], [5.119, 5.362, 14.42], [1.95, 0.18, 15.632], [1.687, 5.556, 14.152], [1.053, 0.907, 13.809], [3.406, 4.126, 16.273], [3.215, 6.704, 16.142], [-0.158, 2.743, 17.55], [8.019, 0.024, 15.881], [8.364, 9.489, 17.9], [3.435, 8.316, 17.7], [3.734, 9.372, 15.6], [8.498, 6.108, 14.536], [6.703, 6.346, 13.326], [8.176, 1.871, 16.999], [1.041, 3.355, 12.378], [10.279, 4.736, 13.438], [5.816, 7.632, 16.149], [-0.111, 8.048, 18.112], [3.462, 6.338, 13.093], [1.952, 1.831, 17.001]]}, "notes_on_the_results": {"known_limit": "Where our DFT code holds a lanthanide's 4f shell in the core, it uses pslibrary's PAW files with an added f projector. That projector was set by agreement with VASP, so a repeat in VASP isn't wholly independent. "}, "run_times": ["melt and quench of 2 cells with the learned potential PET-MAD, 64 runs (164 atoms): 2,118 to 5,476 s each on 4 vCPUs (AMD EPYC, Intel Xeon).", "r²SCAN relaxation in VASP, 128 runs (164 atoms): 1,031 to 5,583 s each on 16 vCPUs (AMD EPYC, Intel Xeon).", "HSE06 single point in VASP, 4 runs (164 atoms): 1,487 to 2,239 s each on 16 vCPUs (AMD EPYC)."]}